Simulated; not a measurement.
{"formula": "KOsCl6", "space_group": "C2/c", "property": "magnetic ordering temperature, exchange couplings and magnons", "method": {"name": "r²SCAN+rVV10 fit to collinear orders' energies, with a classical Monte Carlo", "program": "The DFT code and UppASD 6.0.2", "known_error": "On insulators in our tests, it came within a quarter of the measured ordering temperature for 8 of 17, and was mostly too high."}, "notes": ["The couplings are from the energies of collinear orders, with the relaxed crystal held. 14 runs were made, in cells of up to 32 atoms. The k-meshes have 12 to 24 points.", "The magnons are from linear spin-wave theory without anisotropy.", "The Curie–Weiss temperature is much rougher than an ordering temperature, and can have the wrong sign where couplings compete.", "A coupling's neighbours are the number of such pairs that an atom of its first site has, on average.", "With the same couplings, quantum spins S would have mean-field and Curie–Weiss temperatures (S + 1)/S times as large as these classical ones.", "The values leave out spin–orbit coupling.", "The remaining notes are on the crystal's structure and ground state.", "Without a U, the gap in r²SCAN+rVV10 of a compound with moments on an open d shell can be several times too narrow.", "With spin–orbit coupling a gap in r²SCAN+rVV10 is usually too narrow, so it needn't be nearer the real one than the gap without.", "The magnetic orders were compared without spin–orbit coupling, which is strong on Os, and can change which is lowest.", "r²SCAN+rVV10 can choose the wrong magnetic order, or give one to a crystal that really has none."], "caution": "The crystal's structure or ground state is in some doubt; see the notes after the results.", "values": {"neel_temperature_K": 45, "mean_field_temperature_K": 68, "curie_weiss_temperature_K": -102, "model_keeps_the_order": true, "magnon_bandwidth_meV": 14, "fastest_magnon_speed_km_per_s": 9.1, "slowest_magnon_speed_km_per_s": 3.2, "mean_spins_with_what_they_induce_μB": {"Os": 3.0}, "chief_couplings": [{"pair": "Os–Os", "distance_Å": 6.4, "neighbours": 2, "spins": "opposed", "J_meV": -3.88}, {"pair": "Os–Os", "distance_Å": 6.4, "neighbours": 2, "spins": "opposed", "J_meV": -3.78}, {"pair": "Os–Os", "distance_Å": 6.77, "neighbours": 4, "spins": "opposed", "J_meV": -1.66}, {"pair": "Os–Os", "distance_Å": 6.92, "neighbours": 2, "spins": "parallel", "J_meV": -1.74}, {"pair": "Os–Os", "distance_Å": 7.46, "neighbours": 2, "spins": "parallel", "J_meV": -0.3}, {"pair": "Os–Os", "distance_Å": 8.37, "neighbours": 2, "spins": "parallel", "J_meV": -0.11}]}, "structure": {"cell": {"a": 9.671, "b": 8.374, "c": 10.647, "beta": 94.34}, "sites": [["K", "4e", 0, 0.5119, 0.25], ["Os", "4c", 0.25, 0.25, 0], ["Cl", "8f", 0.0286, 0.1813, 0.9262], ["Cl", "8f", 0.1875, 0.5164, 0.0091], ["Cl", "8f", 0.1931, 0.2097, 0.2053]], "relaxed_in": "r²SCAN+rVV10", "starting_structure": "a calculated one from the Alexandria database"}, "ground_state": {"method": "r²SCAN+rVV10", "program": "dft", "energy_above_hull_meV_per_atom": 11, "magnetic_order": "antiferromagnetic"}, "notes_on_the_results": {"notes": ["They are fitted to E = −Σ J e·e over pairs of unit vectors, so a positive J favours parallel spins. There are 6 couplings, out to 8.4 Å, which take in those of longer bonds. The fit misses the energies by 0.09 meV per spin, where those energies span 22 meV per spin.", "All of one atom's couplings add up to: Os +17.6 meV. In such a sum each counts as positive where it favours this order. In the model, parallel spins lie 22 meV per spin above this order, with the structure held.", "In the model this order is stable against every small turn, so no spiral, canting or other order lies lower.", "The remaining notes are on the crystal's structure and ground state.", "The crystal lies 11 meV per atom above another structure of this formula, one from our own calculations in space group C2/c too but with its atoms arranged differently.", "The ground state's band edges weren't searched for again with spin–orbit coupling, so its gap with that may be too wide."]}, "run_times": {"this_property": ["r²SCAN+rVV10 single point, 13 runs (spin-polarised): from 5 s (16 atoms, 24 k-points) to 47 s (32 atoms, 16 k-points) on 16 vCPUs, summing to 5.4 min.", "r²SCAN+rVV10 single point (16 atoms, 24 k-points, spin-polarised): 21 s on 4 vCPUs (Intel Xeon).", "UppASD, classical Heisenberg Monte Carlo temperature scan with the model's ground state and spin waves (4 spins and 28 couplings per cell, supercells of some thousands of spins): 17 s on 16 vCPUs (AMD EPYC).", "Together these used 92 vCPU-minutes."]}}